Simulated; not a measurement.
{"material": "amorphous Al₂SiO₅", "defect": "As in place of Al", "method": "These results are calculated by density functional theory, in the hybrid HSE06 unless a key names another functional. The film is modelled by 6 periodic cells, with no surface, which were chosen from 8 for a low energy, a wide gap and few dangling bonds. First the learned potential PET-MAD-S 1.6 quenched them from the melt at about 70 K/ps, with springs to keep hot anions from pairing. r²SCAN then aged each by keeping whichever of over 100 local disturbances lowered it, and r²SCAN+rVV10 relaxed it to zero stress. Plain r²SCAN then relaxed its atoms once more. Each site is a random Al atom of a cell. The film only relaxes about the defect, and isn't melted or annealed with it, so an impurity that was there during growth may be bonded otherwise. Our plane-wave PAW DFT code relaxed each charge at fixed volume and spin, first in r²SCAN (500 eV) from distorted starts and from the neighbouring charges' structures, and then in HSE06 (450 eV) from the best of those, at the k-point (¼, ¼, ¼), with Γ too for the band edges. Spin–orbit coupling and zero-point motion are left out. Charged cells have Kumagai and Oba's correction, and vertical levels that of Gake et al., both in our own code, with the film's dielectric constants from perturbation theory in r²SCAN, at Γ in one to three of its cells.", "known_error": "In our tests, mostly on vacancies, H and main-group guests in oxides and nitrides, a site's thermodynamic level in HSE06 moved by 0.05 eV in VASP at the same structures (root mean square), by 0.2 in a cell four times as large, and by 0.2 with 60% more starts, which moved a mean of six sites by 0.1. Most hardly moved, and a few by 1 eV or more. Those starts moved HSE06's vertical levels by 0.4 eV, and formation energies in both HSE06 and r²SCAN by 0.2, apart from two sites in Si₃N₄. Where we compared them, HSE06's gaps of such cells lay from about 1.5 eV under measured ones (SiO₂ and AlN) to about 1 over (Nb₂O₅), so whether a level near an edge is in a real film's gap isn't settled.", "check_against_measurements": "In HSE06, eleven vertical levels in amorphous oxides were 0.9 eV from measured absorption, photoemission and detrapping energies (root mean square), which misses our bar of 0.6, though an absorption also has the attraction that these leave out. The error in a change was 1.2 eV, against 2.1 for predicting none. HSE06's thermodynamic levels in two silicate glasses failed against redox potentials in melts: under 80% of pairs were in order, and changes were worse than predicting none. A melt compensates each charge and these cells don't, and the errors follow the defect's charge, by about 1 eV for each unit.", "warnings": ["Some of these results are doubtful; see the notes after them."], "definitions": "A level is the Fermi level at which two relaxed charges are equal in energy, whatever barrier lies between them. A vertical level keeps the atoms of its first charge, and has no attraction between electron and hole. Each method's edges are its own highest filled and lowest empty levels of the same cell with nothing added. They can be tail states, and they and the film's own traps can lie on the miscoordinated atoms that a fast quench leaves. U is the level at which a charge gains an electron less that at which it loses one. It is given only at sites where every carrier is on or beside the defect, and the spin on the As changes in both steps with no bond between anions made or broken, so its mean needn't be the difference of the mean levels. A carrier counts as spread if under about half of it lies in a sphere of 15 atoms' volume. So small a cell can't hold a shallow, hydrogen-like state. A state with no unpaired electron is spin-restricted. Each method has its own state of each charge, which is the lowest that it found, except that one with a spread carrier has to be 0.7 eV lower to count, and one with a carrier trapped elsewhere 0.5 eV. Charges that weren't tried can be lower, as the film itself can trap further carriers. A bond is any contact within 0.45 Å of the covalent radii's sum that no third atom bridges at over 80°. Formation energies have the Fermi level at the method's own valence edge, and exchange atoms with black As and fcc Al. They leave out what the glass itself gained, where undoing the defect shows a gain. If the As held all the change, its formal valence would be the charge plus 3.", "charges_tried": ["+2", "+1", "0", "−1"], "sites": 6, "levels": [{"charges": "+2/+1", "above_valence_edge_in_hse06_ev": {"mean": 2.36, "standard_deviation": 0.54, "sites": 6}, "below_conduction_edge_in_hse06_ev": {"mean": 3.38, "standard_deviation": 0.51, "sites": 6}, "above_valence_edge_by_site_in_hse06_ev": [1.55, 2.13, 2.89, 2.94, 2.59, 2.06], "above_valence_edge_in_r2scan_ev": {"mean": 1.36, "standard_deviation": 0.55, "sites": 6}}, {"charges": "+1/0", "above_valence_edge_in_hse06_ev": {"mean": 1.65, "standard_deviation": 0.67, "sites": 6}, "below_conduction_edge_in_hse06_ev": {"mean": 4.09, "standard_deviation": 0.6, "sites": 6}, "above_valence_edge_by_site_in_hse06_ev": [1.26, 2.01, 2.09, 2.53, 1.3, 0.72], "above_valence_edge_in_r2scan_ev": {"mean": 0.82, "standard_deviation": 0.66, "sites": 6}}, {"charges": "0/−1", "above_valence_edge_in_hse06_ev": {"mean": 4.65, "standard_deviation": 0.4, "sites": 6}, "below_conduction_edge_in_hse06_ev": {"mean": 1.09, "standard_deviation": 0.38, "sites": 6}, "above_valence_edge_by_site_in_hse06_ev": [4.03, 4.6, 4.99, 5.05, 4.88, 4.33], "above_valence_edge_in_r2scan_ev": {"mean": 3.72, "standard_deviation": 0.37, "sites": 6}}, {"charges": "+2/0", "above_valence_edge_in_hse06_ev": {"mean": 2.01, "standard_deviation": 0.55, "sites": 6}, "below_conduction_edge_in_hse06_ev": {"mean": 3.73, "standard_deviation": 0.49, "sites": 6}, "above_valence_edge_by_site_in_hse06_ev": [1.41, 2.07, 2.49, 2.74, 1.95, 1.39], "above_valence_edge_in_r2scan_ev": {"mean": 1.09, "standard_deviation": 0.55, "sites": 6}}], "vertical_levels": [{"from_charge": "+2", "to_charge": "+1", "above_valence_edge_in_hse06_ev": {"mean": 4.73, "standard_deviation": 0.44, "sites": 6}, "below_conduction_edge_in_hse06_ev": {"mean": 1.01, "standard_deviation": 0.43, "sites": 6}, "above_valence_edge_by_site_in_hse06_ev": [4.04, 4.53, 5.01, 5.25, 5.0, 4.56]}, {"from_charge": "+1", "to_charge": "+2", "above_valence_edge_in_hse06_ev": {"mean": -0.12, "standard_deviation": 0.62, "sites": 6}, "below_conduction_edge_in_hse06_ev": {"mean": 5.85, "standard_deviation": 0.53, "sites": 6}, "above_valence_edge_by_site_in_hse06_ev": [-0.63, -0.08, 0.78, 0.29, -0.13, -0.93], "notes_on_hse06": ["At 4 of the 6 sites it lies within the valence band."]}, {"from_charge": "+1", "to_charge": "0", "above_valence_edge_in_hse06_ev": {"mean": 3.77, "standard_deviation": 0.81, "sites": 6}, "below_conduction_edge_in_hse06_ev": {"mean": 1.97, "standard_deviation": 0.74, "sites": 6}, "above_valence_edge_by_site_in_hse06_ev": [2.94, 3.85, 4.5, 4.52, 4.18, 2.62]}, {"from_charge": "0", "to_charge": "+1", "above_valence_edge_in_hse06_ev": {"mean": 0.17, "standard_deviation": 0.46, "sites": 4}, "below_conduction_edge_in_hse06_ev": {"mean": 5.63, "standard_deviation": 0.46, "sites": 4}, "above_valence_edge_by_site_in_hse06_ev": [-0.23, -0.13, 0.24, 0.78, null, null], "notes_on_hse06": ["At 2 of the 6 sites it lies within the valence band.", "At 2 of the 6 sites there is no value, as a carrier lay away from the defect, the orbital nearest the gap wasn't the defect's, the changed state wasn't found on it, or a calculation failed. The mean leaves such sites out."]}, {"from_charge": "0", "to_charge": "−1", "above_valence_edge_in_hse06_ev": {"mean": 6.49, "sites": 1}, "below_conduction_edge_in_hse06_ev": {"mean": -0.72, "sites": 1}, "above_valence_edge_by_site_in_hse06_ev": [6.49, null, null, null, null, null], "notes_on_hse06": ["At 1 of the 6 sites it lies within the conduction band.", "At 5 of the 6 sites there is no value, as a carrier lay away from the defect, the orbital nearest the gap wasn't the defect's, the changed state wasn't found on it, or a calculation failed. The mean leaves such sites out."]}, {"from_charge": "−1", "to_charge": "0", "above_valence_edge_in_hse06_ev": {"mean": 2.23, "standard_deviation": 0.45, "sites": 6}, "below_conduction_edge_in_hse06_ev": {"mean": 3.5, "standard_deviation": 0.4, "sites": 6}, "above_valence_edge_by_site_in_hse06_ev": [1.89, 2.2, 2.89, 1.92, 2.67, 1.83]}], "u_by_charge_in_hse06_ev": {"+1": {"mean": -0.71, "standard_deviation": 0.52, "sites": 6}, "0": {"mean": 3.0, "standard_deviation": 0.48, "sites": 6}}, "states_in_hse06": [{"charge": "+2", "sites_where_it_is_the_lowest_of_the_charges_tried_somewhere_in_the_gap": 6, "sites_by_unpaired_electrons": {"0": 6}, "bonds_of_the_added_As": {"O": {"mean_number": 4.7, "mean_length_angstrom": 1.75}}, "formation_energy_in_r2scan_ev": {"mean": 3.89, "standard_deviation": 1.19, "sites": 6}}, {"charge": "+1", "sites_by_where_its_carriers_lie": {"on or beside the defect": 6}, "sites_where_it_is_the_lowest_of_the_charges_tried_somewhere_in_the_gap": 0, "sites_by_unpaired_electrons": {"1": 6}, "sites_by_element_with_most_spin": {"As": 6}, "spin_on_the_added_As_where_the_state_has_unpaired_electrons": {"mean": 0.36, "standard_deviation": 0.04, "sites": 6}, "bonds_of_the_added_As": {"O": {"mean_number": 4.5, "mean_length_angstrom": 1.87}}, "formation_energy_in_r2scan_ev": {"mean": 5.25, "standard_deviation": 0.74, "sites": 6}}, {"charge": "0", "sites_by_where_its_carriers_lie": {"on or beside the defect": 6}, "sites_where_it_is_the_lowest_of_the_charges_tried_somewhere_in_the_gap": 6, "sites_by_unpaired_electrons": {"0": 6}, "bonds_of_the_added_As": {"O": {"mean_number": 3.5, "mean_length_angstrom": 1.9}}, "formation_energy_in_r2scan_ev": {"mean": 6.07, "standard_deviation": 0.75, "sites": 6}}, {"charge": "−1", "sites_by_where_its_carriers_lie": {"on or beside the defect": 6}, "sites_where_it_is_the_lowest_of_the_charges_tried_somewhere_in_the_gap": 6, "sites_by_unpaired_electrons": {"1": 6}, "sites_by_element_with_most_spin": {"As": 6}, "spin_on_the_added_As_where_the_state_has_unpaired_electrons": {"mean": 0.63, "standard_deviation": 0.07, "sites": 6}, "bonds_of_the_added_As": {"O": {"mean_number": 2.5, "mean_length_angstrom": 1.92}, "Al": {"mean_number": 0.2, "mean_length_angstrom": 2.58}}, "formation_energy_in_r2scan_ev": {"mean": 9.79, "standard_deviation": 0.76, "sites": 6}}], "film": {"cells": 6, "atoms_in_a_cell": {"Al": 28, "O": 70, "Si": 14}, "atoms_of_all_its_cells_by_number_of_bonds_in_r2scan": {"Al": {"4": 94, "5": 68, "6": 6}, "O": {"2": 172, "3": 244, "4": 4}, "Si": {"4": 80, "5": 4}}, "density_in_r2scan_rvv10_g_per_cm3": 2.79, "static_dielectric_constant_in_r2scan": 6.5, "electronic_dielectric_constant_in_r2scan": 2.54, "gap_in_hse06_ev": 5.74, "gap_in_r2scan_ev": 4.6, "cells_found_to_trap_one_hole_stably_with_nothing_added_in_hse06": "6 of 6", "level_of_that_hole_above_valence_edge_in_hse06_ev": {"mean": 0.53, "standard_deviation": 0.25, "sites": 6}, "cells_found_to_trap_one_electron_stably_with_nothing_added_in_hse06": "3 of 6"}, "notes_on_the_results": {"warnings": ["HSE06 often shares a hole between two O in silica, as at five of our six sites of Al there, where spin resonance finds it on one."]}, "run_times": ["a batch of r²SCAN relaxations in our DFT code, 129 runs (112 atoms): 14 to 1,095 s each on 16 vCPUs (AMD EPYC, Intel Xeon).", "a batch of r²SCAN single points in our DFT code, 6 runs (112 atoms): 9 to 12 s each on 16 vCPUs (AMD EPYC).", "a batch of HSE06 relaxations in our DFT code, 36 runs (112 atoms): 59 to 369 s each on 16 vCPUs (AMD EPYC, Intel Xeon).", "a batch of HSE06 single points in our DFT code, 12 runs (112 atoms): 20 to 741 s each on 16 vCPUs (AMD EPYC)."]}